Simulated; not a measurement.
{"formula": "HfZrNi", "space_group": "Fddd", "property": "Bader charges", "method": {"name": "r²SCAN, with Bader's analysis of the density", "program": "our DFT code", "known_error": "In our tests on over 100 crystals, our DFT code's and VASP's mean charges of an element differed by 0.01 e in the median, and by about 0.3 e at most, in perchlorates, where our DFT code's match a calculation with all the electrons."}, "notes": ["A Bader charge is not an oxidation state: in a salt it's usually smaller, and in an alloy it also counts how the atoms share the space.", "Our own script averages the atoms' charges, and gives any maximum of the density on a bond between two like atoms of a non-metal or metalloid to those atoms.", "Electrons between the atoms, as in an electride, count as an atom's unless the density has a maximum there.", "The values leave out spin–orbit coupling."], "structure": {"origin_choice": 2, "cell": {"a": 5.028, "b": 8.972, "c": 19.128}, "sites": [["Hf", "16g", 0.125, 0.125, 0.0458], ["Zr", "16f", 0.125, 0.4585, 0.125], ["Ni", "16g", 0.125, 0.125, 0.4995]], "relaxed_in": "r²SCAN", "starting_structure": "a calculated one from the Alexandria database"}, "values": {"mean_charges_e": {"Hf": 0.72, "Zr": 0.77, "Ni": -1.5}, "mean_basin_volumes_Å3": {"Hf": 18.3, "Zr": 17.7, "Ni": 17.9}}, "ground_state": {"method": "r²SCAN", "program": "our DFT code", "energy_above_hull_meV_per_atom": 24, "magnetic_order": "none"}, "notes_on_the_results": {"notes": ["The remaining notes are on the crystal's structure and ground state.", "Another structure of this formula, one from Alexandria in space group Fmmm, lies 6 meV per atom below the crystal."]}, "run_times": {"this_property": ["Our DFT code, r²SCAN single point with Bader charges (12 atoms, 480 k-points): 38 s on 16 vCPUs (Intel Xeon)."]}}